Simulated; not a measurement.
{"title": "HF replacing H on (*Ge)₃GeH, with H₂O as the proton's relay, on Ge(111), with one H on each top Ge atom", "sort": "exchange of an end group", "process": "chemical etching, by neutral molecules or atoms in a vacuum, with no ions, light or solvent", "equation": "(*Ge)₃GeH + HF(g) + H₂O(g) → (*Ge)₃GeF + H₂(g) + H₂O(g)", "notation": "A star marks an atom that is bound to the rest of the solid, a dot a dangling bond, and (g) one molecule or atom in the gas.", "surface": "Ge(111), with one H on each top Ge atom.", "molecules": ["HF, hydrogen fluoride", "H₂O, water"], "series": [{"series": "A molecule breaks one of a surface atom's bonds (the proton's relay: H₂O; the surface: Ge(111), with one H on each top Ge atom; the site: 1; the bond: to H; the atom's end groups: H; the atom's bonds to the solid: 3)", "what_changes": "the etchant", "here": "HF"}, {"series": "A molecule breaks one of a surface atom's bonds (the etchant: HF; the surface: Ge(111), with one H on each top Ge atom; the site: 1; the bond: to H; the atom's end groups: H; the atom's bonds to the solid: 3)", "what_changes": "the proton's relay", "here": "H₂O"}, {"series": "A molecule breaks one of a surface atom's bonds (the etchant: HF; the proton's relay: H₂O; the atom's end groups: H; the atom's bonds to the solid: 3; the kind of bond: an end group's)", "what_changes": "the surface and its site", "here": "Ge(111), with one H on each top Ge atom; site 1; (*Ge)₃GeH; bond to H"}], "method": {"slab": "The slab was cut from the bulk crystal, with 3 bilayers and an H-capped back. The lowest bilayer and its H are held. For this record DFT relaxed all but the 27 held atoms of the slab's 72 (Ge₅₄H₁₈), in a periodic cell of 12.00 by 12.00 Å at 120° (1.25 nm²) that is 25 Å high. The cell's sides and the held atoms' places were set beforehand, with our DFT code, another plane-wave PAW code.", "dft": "Plane-wave PAW DFT in VASP 6.6.1, with a cutoff of 500 eV, a 2×2 mesh of k-points shifted from Γ by 0.5 and 0.5 of a step, Gaussian smearing of 0.01 eV and a dipole correction. Each gas is one molecule in a box, at the same cutoff. The PAW datasets are VASP's F_GW_new, Ge_GW, Ge_d, H_GW and O_GW_new, whose projectors are applied in real space on slabs. Of an element's two, the one with the d shell as valence is for its atoms in the bonds that the search named, those that leave, those bound to N, O or F before the step, and a gas's. Structures were converged on r²SCAN+rVV10's own forces, to 0.03 eV/Å unless a doubt says otherwise, by our optimiser, in which a learned potential only chooses the next point. Each energy is then a single point from a fresh start, with its total moment held at a whole number. Where a closed shell on a slab had orbitals that polarise easily, or a narrow gap, a start with opposed moments was tried too, and a triplet if that won, if the gap was narrow or, in r²SCAN+rVV10, if one atom had filled and empty levels close together. A molecule with a small gap was tried at other total moments. Other methods began from r²SCAN+rVV10's moments, and on a slab kept an open shell's total. The lowest state is given, and that search can miss a lower one. The values in HSE06-D3(BJ), rev-vdW-DF2 and RPBE are such single points on r²SCAN+rVV10's structures, and not those methods' own minima or saddles. RPBE has no dispersion term, so can put a state that dispersion binds, as it does a large adsorbed molecule, far too high. Short launches in RPBE start each run, seed its spins, and print the charges of r²SCAN+rVV10's orbitals, which they then hold still. Their energies and forces, of which VASP can warn, aren't used. HSE06's exact exchange is on VASP's coarser grid (PRECFOCK = Fast), which by an estimate puts about 1% of such cases off by 0.02 to 0.05 eV, or over 10% of a small value.", "search": "Paths were searched with the potential PET-MAD (PET-MAD-S 1.6, learned from r²SCAN without spin), with D3(BJ) added. From 1 choice of reacting atoms it relaxed 179 poses with the bonds half made, tried to climb from 26 of them to saddles, and drove the bonds from 16 other starts, and found 42 paths, repeats included. 4 of the lowest paths were then tried in DFT. The record gives one that runs downhill from the gas if there is one, and otherwise the lowest, preferring those without side reactions. Each saddle has a negative curvature in DFT, and was followed down on both sides. A lower path, or another reaction altogether, may exist. Any barrier between the gas and the path's start wasn't searched for in DFT. Beside those counts, a second search from 40 new starts, with another learned potential, offered DFT one further path. The lowest product was also sought by a second search, from new starts.", "clusters": "A value “on a cluster” is the slab's in HSE06-D3(BJ), plus the named method's less HSE06-D3(BJ)'s on H13FGe4O, which is cut from each structure around the reacting atoms, with H on its 9 cut bonds. A gas is its own cluster. Those runs are PySCF's, all-electron and scalar-relativistic (X2C), with density fitting and no counterpoise correction. The functionals are in x2c-TZVPPall with added diffuse functions, and the VV10 and rVV10 terms are evaluated on densities that were converged without them. CCSD(T) is on restricted Hartree–Fock orbitals in x2c-TZVPPall, with a frozen core, and without the empty natural orbitals that MP2 and HSE06 hardly fill. MP2 adds those orbitals and the step to x2c-QZVPPall with diffuse functions, without extrapolating. Whatever the cluster leaves out, such as most of a molecule's binding by dispersion, stays the hybrid's. As a test of the cut, the change from r²SCAN+rVV10 to HSE06-D3(BJ) in the barrier differs by 0.01 eV between cluster and slab, or 1% of that value. In six steps of deposition, ωB97M-V's values on a cluster lay a mean 0.07 eV (6%) from its values on the whole slab in our DFT code, mostly binding more, and 0.19 eV (25%) for one adsorption.", "zero_point_terms": "They are harmonic, from the vibrations of 10 atoms at and around the reacting bonds, with all the others held. DFT's are from central differences of 0.03 Å, which soften the turning of an X–H, so that a free H₂'s or HF's reads up to about 200i cm⁻¹. "}, "known_errors": ["Where 17 saddles from the same search were set against experiments, mostly for small molecules on silicon and metals, r²SCAN+rVV10's energy from the gas was off by 0.38 eV on average (70% of their mean size), and too low in 16. Against seven measured activation energies of eliminations from silanes, halodisilanes and germanes in the gas, r²SCAN+rVV10 with zero-point terms was off by 0.18 eV on average (8%), and missed our mark on the changes between like reactions (0.28 eV off, or about 100% of their mean size). On those molecules ωB97M-V (7%) and CCSD(T) (5%) met our marks. The highest step of one atom's removal didn't predict the measured activation energies of eight whole etches of Si and SiO₂, and missed our mark. Three of those, all by halogens or their atoms, had a stage for which no path to a stable product was found, and the other five were off by 0.8 eV on average (about 80%). These checks, and any counts of repeated searches, are from calculations in our DFT code, another code. The quickest 26 of 28 steps that were searched afresh in both codes had the same sort of outcome, though in one a search found only a part of the path. Their r²SCAN+rVV10 barriers and other energies differed by a mean 0.018 eV (under 2%), and by at most 0.05 eV but for two reaction energies (0.13 and 0.28 eV), whose searches probably found different products. The other 2 weren't compared.", "In a random 44 steps with a whole barrier, a harder search from another seed moved that by a mean 0.04 eV (3%), and lowered no highest saddle by over 0.05 eV, but in two it found only a barrier 0.3 or 0.5 eV (5 or 48%) higher. Of eight with a partial or stray path, it lowered one by 1.05 eV (75% of those barriers' mean). Of 11 with no barrier, it gave a saddle in one. ", "Energies are electronic ones, extrapolated to no smearing, with no zero-point, thermal or entropy terms and no spin–orbit coupling. They hold for this slab and coverage, and the slab's size wasn't varied for this case."], "reacting_bonds": {"mechanism_searched": "The reacting Ge atom gains F, and the H atom from which it parts gains H. The proton goes by way of H₂O, which takes it and gives up one of its own.", "site_and_mechanism": "by a relay", "bonds_to_form": ["Ge46–F73", "O75–H74", "H64–H76"], "bonds_to_break": ["F73–H74", "O75–H76", "Ge46–H64"]}, "outcome": "One saddle was found on the path.", "values": [{"quantity": "barrier", "definition": "The energy of the saddle less that of the path's start.", "eV": {"r²SCAN+rVV10": 1.36, "CCSD(T) on a cluster": 1.91, "HSE06-D3(BJ)": 1.59, "rev-vdW-DF2": 1.23, "RPBE": 1.46, "ωB97M-V on a cluster": 1.73}, "agreement": "The slab's 3 methods with dispersion span 0.36 eV, or 26% of r²SCAN+rVV10's value.", "zero_point_term_to_add_eV": {"r²SCAN+rVV10": -0.08}}, {"quantity": "saddle's energy from the gas", "definition": "The energy of the saddle less that of the reactants apart. It's negative where the saddle lies below the gas's level.", "eV": {"r²SCAN+rVV10": 0.65, "CCSD(T) on a cluster": 1.36, "HSE06-D3(BJ)": 0.95, "rev-vdW-DF2": 0.59, "RPBE": 1.29, "ωB97M-V on a cluster": 1.12}, "agreement": "The slab's 3 methods with dispersion agree on the sign, and span 0.36 eV, or 55% of r²SCAN+rVV10's value. RPBE, without dispersion, has the same sign as r²SCAN+rVV10.", "zero_point_term_to_add_eV": {"r²SCAN+rVV10": 0.06}}, {"quantity": "reverse barrier", "definition": "The energy of the saddle less that of the path's end.", "eV": {"r²SCAN+rVV10": 1.4, "CCSD(T) on a cluster": 1.93, "HSE06-D3(BJ)": 1.54, "rev-vdW-DF2": 1.36, "RPBE": 1.69, "ωB97M-V on a cluster": 1.78}, "agreement": "The slab's 3 methods with dispersion span 0.18 eV, or 13% of r²SCAN+rVV10's value.", "zero_point_term_to_add_eV": {"r²SCAN+rVV10": 0.07}}, {"quantity": "adsorption energy", "definition": "The energy of the path's start less that of the reactants apart. It's negative where the gas binds, before it reacts. Only places near the reacting sites were searched.", "eV": {"r²SCAN+rVV10": -0.72, "CCSD(T) on a cluster": -0.55, "HSE06-D3(BJ)": -0.63, "rev-vdW-DF2": -0.64, "RPBE": -0.17, "ωB97M-V on a cluster": -0.61}, "agreement": "The slab's 3 methods with dispersion agree on the sign, and span 0.09 eV, or 12% of r²SCAN+rVV10's value. RPBE, without dispersion, has the same sign as r²SCAN+rVV10.", "zero_point_term_to_add_eV": {"r²SCAN+rVV10": 0.14}}, {"quantity": "reaction energy", "definition": "The energy of the products apart less that of the reactants apart. It's negative where the step releases energy. The surface after was relaxed from this path's end, and may not be in its lowest form.", "eV": {"r²SCAN+rVV10": -0.4, "CCSD(T) on a cluster": -0.24, "HSE06-D3(BJ)": -0.22, "rev-vdW-DF2": -0.42, "RPBE": -0.33, "ωB97M-V on a cluster": -0.31}, "agreement": "The slab's 3 methods with dispersion agree on the sign, and span 0.20 eV, or 50% of r²SCAN+rVV10's value. RPBE, without dispersion, has the same sign as r²SCAN+rVV10.", "zero_point_term_to_add_eV": {"r²SCAN+rVV10": -0.12}}, {"quantity": "reaction energy before anything leaves", "definition": "The energy of the path's end less that of the reactants apart.", "eV": {"r²SCAN+rVV10": -0.76, "CCSD(T) on a cluster": -0.58, "HSE06-D3(BJ)": -0.59, "rev-vdW-DF2": -0.77, "RPBE": -0.4, "ωB97M-V on a cluster": -0.66}, "agreement": "The slab's 3 methods with dispersion agree on the sign, and span 0.18 eV, or 24% of r²SCAN+rVV10's value. RPBE, without dispersion, has the same sign as r²SCAN+rVV10.", "zero_point_term_to_add_eV": {"r²SCAN+rVV10": -0.01}}, {"quantity": "desorption energy of what leaves", "definition": "The energy of the products apart less that of the path's end. It includes the surface's relaxation afterwards, and no barrier to it was searched for.", "eV": {"r²SCAN+rVV10": 0.36, "CCSD(T) on a cluster": 0.34, "HSE06-D3(BJ)": 0.36, "rev-vdW-DF2": 0.35, "RPBE": 0.07, "ωB97M-V on a cluster": 0.35}, "agreement": "The slab's 3 methods with dispersion agree on the sign, and span 0.01 eV, or 3% of r²SCAN+rVV10's value. RPBE, without dispersion, has the same sign as r²SCAN+rVV10.", "zero_point_term_to_add_eV": {"r²SCAN+rVV10": -0.11}}], "rate_constants": {"about": "log₁₀ of rates in s⁻¹ over one saddle at one site, by harmonic transition-state theory. Each takes its method's energies, and r²SCAN+rVV10's quantum vibrations of the atoms that the zero-point terms cover, with those under 50 cm⁻¹ raised to that. The spread is that of the methods with dispersion. It isn't the whole error, since tunnelling, other paths, anharmonic motion and the other atoms' entropy are left out. None is given where a barrier is too low for the theory, or from a molecule that the method binds by under 3kT. They haven't been checked against measurements, and aren't rates of growth or etching.", "tables": [{"of": "From the path's start over the saddle. The molecule can desorb instead, so this doesn't rank gases by how readily they react.", "rates": [{"celsius": 25, "log10_per_second": {"r²SCAN+rVV10": -10.4, "CCSD(T) on a cluster": -19.7, "HSE06-D3(BJ)": -14.3, "rev-vdW-DF2": -8.2, "RPBE": null, "ωB97M-V on a cluster": -16.6}, "spread_in_decades": 11.5}, {"celsius": 250, "log10_per_second": {"r²SCAN+rVV10": -1.5, "CCSD(T) on a cluster": -6.7, "HSE06-D3(BJ)": -3.6, "rev-vdW-DF2": -0.2, "RPBE": null, "ωB97M-V on a cluster": -5.0}, "spread_in_decades": 6.5}, {"celsius": 600, "log10_per_second": {"r²SCAN+rVV10": 3.3, "CCSD(T) on a cluster": 0.1, "HSE06-D3(BJ)": 2.0, "rev-vdW-DF2": 4.0, "RPBE": null, "ωB97M-V on a cluster": 1.2}, "spread_in_decades": 3.9}]}, {"of": "Backwards from the path's end over the saddle. The molecule can desorb instead, so this doesn't rank gases by how readily they react.", "rates": [{"celsius": 25, "log10_per_second": {"r²SCAN+rVV10": -14.5, "CCSD(T) on a cluster": -23.4, "HSE06-D3(BJ)": -16.8, "rev-vdW-DF2": -13.7, "RPBE": null, "ωB97M-V on a cluster": -20.9}, "spread_in_decades": 9.7}, {"celsius": 250, "log10_per_second": {"r²SCAN+rVV10": -4.6, "CCSD(T) on a cluster": -9.7, "HSE06-D3(BJ)": -5.9, "rev-vdW-DF2": -4.2, "RPBE": null, "ωB97M-V on a cluster": -8.2}, "spread_in_decades": 5.5}, {"celsius": 600, "log10_per_second": {"r²SCAN+rVV10": 0.5, "CCSD(T) on a cluster": -2.6, "HSE06-D3(BJ)": -0.3, "rev-vdW-DF2": 0.7, "RPBE": null, "ωB97M-V on a cluster": -1.7}, "spread_in_decades": 3.3}]}]}, "notes": ["A separate search over sites and conformers found no product of this equation alone that lies more than 0.05 eV below this path's."], "states": {"about": "All of these are r²SCAN+rVV10's, unless a key names another method. An atom's number is its place in the cell, and a bonded neighbour is any atom within about 1.3 times the sum of the covalent radii, which at a saddle can be a mere contact. Energies count from the surface before the step, with any arriving gas far away. An imaginary wavenumber is from DFT's curvature along a direction that the optimiser's model gave, so its size is roughly a lower limit. Stiff vibrations are the harmonic ones above 1300 cm⁻¹, of the atoms around the reacting bonds alone. A slab's gap and edges are those of the whole thin slab at its k-points, surface states and underside included, so they aren't the material's own. Those points omit Γ, so they can overstate even the slab's gap, and serve only to compare states. Where a molecule has no bound empty level, its LUMO is a state of its box. The dipole is the whole cell's, and is positive where its positive end is on top. Bader's charges are left out where their basins were doubtful, and on a slab with covalent bonds between like atoms, where their signs can mislead. Hirshfeld's are on another scale, and are usually several times smaller. ", "in_order": [{"state": "the surface before the step", "is": "a minimum", "lengths_Å": {"Ge46–H64": 1.54}, "stiff_vibrations_per_cm": [2041], "bonded_neighbours_Å": {"Ge46": "H64 1.54, Ge40 2.44, Ge39 2.44, Ge37 2.44", "H64": "Ge46 1.54"}, "hirshfeld_charges_e": {"Ge46": 0.05, "H64": -0.06}, "gap_eV": {"r²SCAN+rVV10": 1.49, "HSE06-D3(BJ)": 1.82}, "band_edges_from_the_vacuum_eV": {"r²SCAN+rVV10": {"highest_filled": -4.69, "lowest_empty": -3.21}, "HSE06-D3(BJ)": {"highest_filled": -4.88, "lowest_empty": -3.06}}, "dipole_e_Å": 0.0}, {"state": "the first arriving gas", "is": "a molecule of HF", "lengths_Å": {"F73–H74": 0.92}, "stiff_vibrations_per_cm": [4055], "bonded_neighbours_Å": {"F73": "H74 0.92", "H74": "F73 0.92"}, "hirshfeld_charges_e": {"F73": -0.22, "H74": 0.22}, "homo_lumo_gap_eV": {"r²SCAN+rVV10": 9.72, "HSE06-D3(BJ)": 10.73}}, {"state": "the second arriving gas", "is": "a molecule of H₂O", "lengths_Å": {"O75–H76": 0.96}, "stiff_vibrations_per_cm": [1629, 3778, 3882], "bonded_neighbours_Å": {"O75": "H76 0.96, H77 0.96", "H76": "O75 0.96"}, "hirshfeld_charges_e": {"O75": -0.31, "H76": 0.15}, "homo_lumo_gap_eV": {"r²SCAN+rVV10": 7.19, "HSE06-D3(BJ)": 7.95}}, {"state": "the path's start", "is": "a minimum", "energy_eV": -0.72, "lengths_Å": {"Ge46–F73": 3.45, "O75–H74": 1.6, "H64–H76": 2.42, "F73–H74": 0.96, "O75–H76": 0.96, "Ge46–H64": 1.54}, "stiff_vibrations_per_cm": [1616, 2049, 3274, 3728, 3815], "bonded_neighbours_Å": {"Ge46": "H64 1.54, Ge37 2.43, Ge40 2.44, Ge39 2.44", "H64": "Ge46 1.54", "F73": "H74 0.96", "H74": "F73 0.96", "O75": "H76 0.96, H77 0.97", "H76": "O75 0.96"}, "hirshfeld_charges_e": {"Ge46": 0.05, "H64": -0.07, "F73": -0.22, "H74": 0.12, "O75": -0.21, "H76": 0.17}, "gap_eV": {"r²SCAN+rVV10": 1.48, "HSE06-D3(BJ)": 1.82}, "dipole_e_Å": -0.07}, {"state": "the saddle", "is": "a saddle", "energy_eV": 0.65, "lengths_Å": {"Ge46–F73": 2.04, "O75–H74": 1.03, "H64–H76": 0.98, "F73–H74": 1.45, "O75–H76": 1.26, "Ge46–H64": 1.78}, "angles_deg": {"H74–F73–Ge46": 109, "H64–Ge46–F73": 77, "F73–H74–O75": 151, "H76–O75–H74": 87, "O75–H76–H64": 164, "Ge46–H64–H76": 121}, "imaginary_wavenumber_per_cm": 720, "stiff_vibrations_per_cm": [1370, 1515, 1592, 1774, 2724, 3703], "bonded_neighbours_Å": {"Ge46": "H64 1.78, F73 2.04, Ge39 2.43, Ge40 2.47, Ge37 2.51", "H64": "H76 0.98, Ge46 1.78", "F73": "Ge46 2.04", "H74": "O75 1.03", "O75": "H77 0.97, H74 1.03", "H76": "H64 0.98"}, "hirshfeld_charges_e": {"Ge46": 0.16, "H64": -0.07, "F73": -0.23, "H74": 0.12, "O75": -0.16, "H76": 0.07}, "gap_eV": {"r²SCAN+rVV10": 1.47, "HSE06-D3(BJ)": 1.81}, "dipole_e_Å": 0.02}, {"state": "the path's end", "is": "a minimum", "energy_eV": -0.76, "lengths_Å": {"Ge46–F73": 1.8, "O75–H74": 0.97, "H64–H76": 0.75, "F73–H74": 1.8, "O75–H76": 2.65, "Ge46–H64": 5.5}, "stiff_vibrations_per_cm": [1645, 3640, 3838, 4332], "bonded_neighbours_Å": {"Ge46": "F73 1.80, Ge40 2.43, Ge37 2.44, Ge39 2.44", "H64": "H76 0.75", "F73": "Ge46 1.80", "H74": "O75 0.97", "O75": "H77 0.96, H74 0.97", "H76": "H64 0.75"}, "hirshfeld_charges_e": {"Ge46": 0.17, "H64": -0.01, "F73": -0.22, "H74": 0.11, "O75": -0.29, "H76": -0.01}, "gap_eV": {"r²SCAN+rVV10": 1.48, "HSE06-D3(BJ)": 1.81}, "dipole_e_Å": -0.1}, {"state": "the surface after the step", "is": "a minimum", "lengths_Å": {"Ge46–F73": 1.77}, "bonded_neighbours_Å": {"Ge46": "F73 1.77, Ge40 2.44, Ge39 2.44, Ge37 2.44", "F73": "Ge46 1.77"}, "hirshfeld_charges_e": {"Ge46": 0.17, "F73": -0.26}, "gap_eV": {"r²SCAN+rVV10": 1.48, "HSE06-D3(BJ)": 1.81}, "band_edges_from_the_vacuum_eV": {"r²SCAN+rVV10": {"highest_filled": -4.99, "lowest_empty": -3.51}, "HSE06-D3(BJ)": {"highest_filled": -5.17, "lowest_empty": -3.36}}, "dipole_e_Å": -0.21}, {"state": "the first leaving gas", "is": "a molecule of H₂", "lengths_Å": {"H64–H76": 0.74}, "stiff_vibrations_per_cm": [4376], "bonded_neighbours_Å": {"H64": "H76 0.74", "H76": "H64 0.74"}, "hirshfeld_charges_e": {"H64": 0.0, "H76": 0.0}, "homo_lumo_gap_eV": {"r²SCAN+rVV10": 10.86, "HSE06-D3(BJ)": 11.46}}, {"state": "the second leaving gas", "is": "a molecule of H₂O", "lengths_Å": {"O75–H74": 0.96}, "stiff_vibrations_per_cm": [1634, 3779, 3883], "bonded_neighbours_Å": {"H74": "O75 0.96", "O75": "H74 0.96, H77 0.96"}, "hirshfeld_charges_e": {"H74": 0.15, "O75": -0.31}, "homo_lumo_gap_eV": {"r²SCAN+rVV10": 7.2, "HSE06-D3(BJ)": 7.96}}]}, "structures": {"about": "Positions in Å of the reacting groups and the atoms that hold them, with the vacuum along +z. The minima and saddles are r²SCAN+rVV10's. The slab is periodic in its plane, so two bonded atoms may be printed a cell apart.", "the path's start": "Ge37 2.01 8.07 14.03; Ge39 4.02 4.62 14.08; Ge40 6.02 8.07 14.09; Ge46 4.00 6.94 14.85; H64 3.91 7.00 16.38; F73 6.13 5.79 17.31; H74 5.34 5.36 17.62; O75 3.97 4.66 18.07; H76 3.23 5.25 17.90; H77 3.78 3.87 17.54", "the saddle": "Ge37 2.06 8.06 14.05; Ge39 4.00 4.57 14.04; Ge40 6.02 8.09 14.10; Ge46 4.06 6.84 14.93; H64 3.01 6.80 16.36; F73 5.35 6.29 16.41; H74 4.61 5.60 17.44; O75 3.72 5.39 17.93; H76 3.17 6.17 17.09; H77 3.45 4.50 17.67", "the path's end": "Ge37 1.97 8.10 14.05; Ge39 4.00 4.58 14.11; Ge40 6.04 8.10 14.05; Ge46 4.01 6.94 14.73; H64 0.67 5.13 18.70; F73 4.01 7.04 16.53; H74 3.94 5.51 17.49; O75 3.89 4.59 17.80; H76 1.37 4.96 18.51; H77 4.46 4.55 18.57"}, "run_times": ["search for the step's paths with the learned potential PET-MAD and D3(BJ) (77 atoms): 1,275 s on 16 vCPUs (AMD EPYC).", "starts for a second search with the learned potential PET-MAD and D3(BJ) (77 atoms): 235 s on 8 vCPUs (AMD EPYC).", "searches for saddles and their ends with a learned potential, and not DFT (77 atoms): 45 s on one shared H100.", "single points on a second search's paths with the learned potential PET-MAD and D3(BJ) (77 atoms): 25 s on 4 vCPUs (Intel Xeon).", "search for the lowest product with the learned potential PET-MAD and D3(BJ), 2 runs (74 to 77 atoms): 66 to 79 s each on 16 vCPUs (AMD EPYC, Intel Xeon).", "first guesses at the step's saddles with the learned potential PET-MAD and D3(BJ) (74 atoms): 147 s on 16 vCPUs (Intel Xeon).", "relaxations with a learned potential, and not DFT (72 atoms): 8 s on one shared H100.", "checks of the proposed structures with the learned potential PET-MAD and D3(BJ) (74 atoms): 17 s on 8 vCPUs (AMD EPYC).", "single points of a molecule or a capped cluster in HSE06-D3(BJ), ωB97M-V, r²SCAN+rVV10, in a triple-zeta basis, in PySCF, 9 runs (2 to 19 atoms): 7 to 198 s each on 8 vCPUs (AMD EPYC).", "CCSD(T) of a molecule or a capped cluster in a triple-zeta basis, with MP2 in a quadruple-zeta one, in PySCF, 5 runs (14 to 19 atoms): 381 to 2,139 s each on 16 vCPUs (AMD EPYC).", "CCSD(T) of a molecule or a capped cluster in a triple-zeta basis, with MP2 in a quadruple-zeta one, in PySCF, 4 runs (2 to 3 atoms): 5 to 10 s each on 8 vCPUs (AMD EPYC)."]}